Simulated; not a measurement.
{"formula": "Na5P3O10", "space_group": "C2/c", "property": "dielectric response", "method": {"name": "r²SCAN perturbation theory, at 0 K", "program": "dft", "known_error": "In our tests against measurements, in r²SCAN, electronic permittivities of main-group and closed-shell compounds were typically 4% too high (65 crystals), and static ones under 20 were 4% off (85, mostly measured at room temperature)."}, "notes": ["The indices and the reflectance, at normal incidence, hold well below the gap and above the vibrations, and the polarisability is by Clausius and Mossotti's relation. A single permittivity is a mean over directions, and the single index and the reflectance follow from the mean electronic permittivity. The principal indices are listed lowest first, and the birefringence is their spread.", "Tensors have x along a and y in the plane of a and b, and a Born tensor is that of the atom at its site's listed position, with a row for each direction of the field. An element's sites are numbered in the structure's order.", "The listed frequencies are harmonic, at Γ and transverse, with each degenerate set given once. Stability away from Γ wasn't calculated.", "The remaining notes are on the crystal's structure and ground state.", "The gap in r²SCAN is typically 20 to 30% too narrow, by our tests."], "structure": {"cell": {"a": 15.918, "b": 5.201, "c": 11.186, "beta": 92.75}, "sites": [["Na", "4c", 0.25, 0.25, 0], ["Na", "8f", 0.038, 0.2395, 0.9603], ["Na", "8f", 0.1586, 0.2334, 0.7084], ["P", "4e", 0, 0.1977, 0.25], ["P", "8f", 0.1468, 0.3034, 0.4015], ["O", "8f", 0.0393, 0.0483, 0.1525], ["O", "8f", 0.0664, 0.399, 0.3071], ["O", "8f", 0.1186, 0.4094, 0.5197], ["O", "8f", 0.1501, 0.0135, 0.3931], ["O", "8f", 0.22, 0.447, 0.3525]], "relaxed_in": "r²SCAN", "starting_structure": "a measured one from the Crystallography Open Database"}, "values": {"static_permittivity": 7.35, "electronic_permittivity": 2.23, "ionic_permittivity": 5.12, "refractive_index": 1.49, "principal_refractive_indices": [1.483, 1.484, 1.515], "birefringence": 0.032, "reflectance_below_the_gap": 0.039, "electronic_polarisability_Å3_per_formula_unit": 16.1, "static_permittivity_tensor": [[9.34, 0, -0.82], [0, 7.27, 0], [-0.82, 0, 5.44]], "electronic_permittivity_tensor": [[2.27, 0, 0.04], [0, 2.2, 0], [0.04, 0, 2.23]], "born_charges_e": [{"site": "Na1", "mean": 1.09, "tensor": [[1.1, -0.07, 0.17], [0, 1.22, 0], [0.14, -0.04, 0.94]]}, {"site": "Na2", "mean": 1.05, "tensor": [[0.99, 0, -0.07], [0.02, 1.11, 0.05], [-0.1, 0, 1.05]]}, {"site": "Na3", "mean": 1.1, "tensor": [[1.09, -0.01, -0.08], [0.06, 1.07, 0.01], [-0.03, -0.02, 1.13]]}, {"site": "P1", "mean": 3.23, "tensor": [[3.45, 0, 0.5], [0, 2.79, 0], [0.56, 0, 3.45]]}, {"site": "P2", "mean": 3.04, "tensor": [[3.26, -0.01, 0.24], [0.25, 2.84, 0.21], [0.24, 0, 3.01]]}, {"site": "O1", "mean": -1.39, "tensor": [[-1.28, 0.21, 0.16], [0.22, -1.22, -0.33], [0.19, -0.3, -1.66]]}, {"site": "O2", "mean": -1.69, "tensor": [[-2.1, -0.29, -0.94], [-0.3, -1.31, -0.16], [-0.98, -0.17, -1.65]]}, {"site": "O3", "mean": -1.43, "tensor": [[-1.28, 0.08, 0.15], [0.07, -1.23, -0.29], [0.3, -0.3, -1.8]]}, {"site": "O4", "mean": -1.42, "tensor": [[-1.2, 0.1, -0.09], [0.02, -1.97, -0.08], [-0.1, 0, -1.09]]}, {"site": "O5", "mean": -1.42, "tensor": [[-1.76, -0.37, 0.29], [-0.34, -1.3, 0.16], [0.13, 0.12, -1.19]]}], "infrared_active_frequencies_cm-1": [47, 48, 92, 94, 102, 122, 129, 145, 148, 149, 159, 159, 166, 178, 184, 189, 190, 202, 211, 223, 232, 234, 240, 248, 257, 269, 278, 294, 339, 346, 360, 389, 435, 468, 471, 498, 509, 533, 546, 560, 569, 589, 648, 725, 873, 937, 988, 1007, 1092, 1135, 1154, 1169, 1184, 1209], "permittivity_that_each_adds": [0.79, 1.36, 0.08, 0.2, 0.01, 0.01, 0.02, 0.0, 0.1, 0.14, 0.21, 0.06, 0.01, 0.01, 0.16, 0.14, 0.01, 0.05, 0.35, 0.09, 0.0, 0.14, 0.03, 0.0, 0.19, 0.04, 0.04, 0.03, 0.0, 0.01, 0.0, 0.01, 0.0, 0.02, 0.17, 0.04, 0.05, 0.01, 0.0, 0.06, 0.0, 0.1, 0.05, 0.02, 0.11, 0.01, 0.0, 0.0, 0.02, 0.06, 0.06, 0.02, 0.0, 0.02], "other_optical_frequencies_cm-1": [49, 82, 96, 99, 114, 116, 127, 145, 147, 159, 160, 166, 167, 179, 181, 192, 206, 207, 213, 226, 242, 243, 251, 280, 290, 327, 328, 355, 378, 432, 469, 483, 502, 519, 528, 546, 563, 587, 603, 672, 728, 883, 931, 985, 1008, 1093, 1133, 1140, 1159, 1165, 1237], "highest_polar_longitudinal_frequency_cm-1": 1246}, "measured": ["Measured on Na5P3O10 (α): refractive index 1.478 (at 589 nm, middle principal value).", "Measured on Na5P3O10 (α): refractive index 1.504 (at 589 nm, greatest principal value)."], "ground_state": {"method": "r²SCAN", "program": "dft", "energy_above_hull_meV_per_atom": 0, "magnetic_order": "none"}, "notes_on_the_results": {"notes": ["Of the 5.12 that the ions add to the mean permittivity, 1.36 comes from the vibration at 48 cm⁻¹ (kinetic energy 73% Na and 23% O) and 0.79 from that at 47 cm⁻¹ (78% Na and 21% O). The polar vibrations' mean frequency, weighted by what each adds and taken over inverse squares, is 71 cm⁻¹.", "The lowest optical vibration's kinetic energy is 78% Na and 21% O, and the highest one's 54% O and 46% P.", "The structure's symmetry forbids piezoelectricity.", "The remaining notes are on the crystal's structure and ground state.", "Another structure of this formula, a measured one (COD 2310801) in space group C2/c too but with its atoms arranged differently, lies 7 meV per atom above the crystal."]}, "run_times": {"this_property": ["r²SCAN DFPT Γ-point phonons, permittivity and Born charges with their ground state (36 atoms, 24 k-points, further k-points of its own for the field's response): 3.3 min on 16 vCPUs (Intel Xeon)."]}}